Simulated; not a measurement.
{"series": "Ions by the loss of OH from Si(OH)₄₋ₙ(OEt)ₙ, in the gas", "what_changes": "the number of OH ligands that OEt replaces, n", "about": "These values are gathered from the members' own records, and the series may have further members that aren't given here. A pair of members is compared in the methods that have both. The methods disagree on it if two put it in opposite orders, each by more than any stated margin, and it's otherwise too close to tell if one is within that margin. Signs are counted likewise. A percentage is null where the mean size is within the margin. Agreement between methods doesn't show that they're right.", "quantities": [{"quantity": "the threshold at 0 K of dissociative attachment, with the electron on what is lost, in eV", "methods_and_checks": ["A threshold is the least energy that an electron has to bring for the parts at rest, with no barrier or resonance calculated, and a negative one means that the step gives out energy. Single points in PySCF, in a triple-zeta basis with diffuse functions (quadruple zeta for CCSD(T)), on ωB97X-D3(BJ) structures, with a shared spin–orbit shift and, unless the value is vertical, zero-point energy. A member may never have been made. Each ion has the lowest form that any start reached. Other isomers weren't searched for, and may lie lower. Thresholds of attachment aren't checked against measurements."], "members": [{"member": "e⁻ + Si(OH)4 → Si(OH)3 + OH⁻", "ωB97M-V": 4.2, "PBE0-D3(BJ)": 4.04, "r²SCAN-D4": 3.99, "B2GP-PLYP-D3(BJ)": 4.08, "CCSD(T)": 4.14}, {"member": "e⁻ + Si(OH)3(OEt) → Si(OH)2(OEt) + OH⁻", "ωB97M-V": 4.22, "PBE0-D3(BJ)": 4.05, "r²SCAN-D4": 4.0, "B2GP-PLYP-D3(BJ)": 4.08, "CCSD(T)": 4.15}, {"member": "e⁻ + Si(OH)2(OEt)2 → Si(OH)(OEt)2 + OH⁻", "ωB97M-V": 4.24, "PBE0-D3(BJ)": 4.06, "r²SCAN-D4": 4.01, "B2GP-PLYP-D3(BJ)": 4.1, "CCSD(T)": 4.16}, {"member": "e⁻ + Si(OH)(OEt)3 → Si(OEt)3 + OH⁻", "ωB97M-V": 4.24, "PBE0-D3(BJ)": 4.06, "r²SCAN-D4": 4.0, "B2GP-PLYP-D3(BJ)": 4.09}], "agreement": {"margin": 0.05, "all methods": {"on_each_member's_sign": {"agree": 4, "disagree": 0}, "on_each_pair's_order": {"agree": 0, "disagree": 0, "too_close_to_tell": 6}}, "PBE0-D3(BJ) against ωB97M-V": {"on_each_member's_sign": {"agree": 4, "disagree": 0}, "on_each_pair's_order": {"agree": 0, "disagree": 0, "too_close_to_tell": 6}, "mean_difference": -0.173, "mean_absolute_difference_as_percent_of_the_mean_size": 4.1, "mean_absolute_difference_in_changes_between_members_as_percent_of_their_mean_size": null}, "r²SCAN-D4 against ωB97M-V": {"on_each_member's_sign": {"agree": 4, "disagree": 0}, "on_each_pair's_order": {"agree": 0, "disagree": 0, "too_close_to_tell": 6}, "mean_difference": -0.225, "mean_absolute_difference_as_percent_of_the_mean_size": 5.3, "mean_absolute_difference_in_changes_between_members_as_percent_of_their_mean_size": null}, "B2GP-PLYP-D3(BJ) against ωB97M-V": {"on_each_member's_sign": {"agree": 4, "disagree": 0}, "on_each_pair's_order": {"agree": 0, "disagree": 0, "too_close_to_tell": 6}, "mean_difference": -0.138, "mean_absolute_difference_as_percent_of_the_mean_size": 3.3, "mean_absolute_difference_in_changes_between_members_as_percent_of_their_mean_size": null}, "CCSD(T) against ωB97M-V": {"on_each_member's_sign": {"agree": 3, "disagree": 0}, "on_each_pair's_order": {"agree": 0, "disagree": 0, "too_close_to_tell": 3}, "mean_difference": -0.07, "mean_absolute_difference_as_percent_of_the_mean_size": 1.7, "mean_absolute_difference_in_changes_between_members_as_percent_of_their_mean_size": null}}}, {"quantity": "the threshold at 0 K of dissociative ionisation, in eV", "methods_and_checks": ["A threshold is the least energy that an electron has to bring for the parts at rest, with no barrier or resonance calculated, and a negative one means that the step gives out energy. Single points in PySCF, in a triple-zeta basis with diffuse functions (quadruple zeta for CCSD(T)), on ωB97X-D3(BJ) structures, with a shared spin–orbit shift and, unless the value is vertical, zero-point energy. A member may never have been made. Each ion has the lowest form that any start reached. Other isomers weren't searched for, and may lie lower. The check that follows covers only the members that are marked as within it. On 16 measured thresholds of dissociative ionisation (of halomethanes, three hydrides and three carbonyls), ωB97M-V is off by a mean of 0.25 eV (2.1%), which passes the limit of 3% that was set beforehand, as do its trends."], "members": [{"member": "e⁻ + Si(OH)4 → Si(OH)3⁺ + OH + 2 e⁻", "ωB97M-V": 12.5, "PBE0-D3(BJ)": 12.43, "r²SCAN-D4": 12.46, "B2GP-PLYP-D3(BJ)": 12.5, "CCSD(T)": 12.63}, {"member": "e⁻ + Si(OH)3(OEt) → Si(OH)2(OEt)⁺ + OH + 2 e⁻", "ωB97M-V": 12.16, "PBE0-D3(BJ)": 12.08, "r²SCAN-D4": 12.1, "B2GP-PLYP-D3(BJ)": 12.13, "CCSD(T)": 12.28}, {"member": "e⁻ + Si(OH)2(OEt)2 → Si(OH)(OEt)2⁺ + OH + 2 e⁻", "ωB97M-V": 11.87, "PBE0-D3(BJ)": 11.77, "r²SCAN-D4": 11.79, "B2GP-PLYP-D3(BJ)": 11.81, "CCSD(T)": 11.98}, {"member": "e⁻ + Si(OH)(OEt)3 → Si(OEt)3⁺ + OH + 2 e⁻", "ωB97M-V": 11.63, "PBE0-D3(BJ)": 11.52, "r²SCAN-D4": 11.53, "B2GP-PLYP-D3(BJ)": 11.54}], "agreement": {"margin": 0.05, "all methods": {"on_each_member's_sign": {"agree": 4, "disagree": 0}, "on_each_pair's_order": {"agree": 6, "disagree": 0}}, "PBE0-D3(BJ) against ωB97M-V": {"on_each_member's_sign": {"agree": 4, "disagree": 0}, "on_each_pair's_order": {"agree": 6, "disagree": 0}, "mean_difference": -0.09, "mean_absolute_difference_as_percent_of_the_mean_size": 0.7, "mean_absolute_difference_in_changes_between_members_as_percent_of_their_mean_size": 4.8}, "r²SCAN-D4 against ωB97M-V": {"on_each_member's_sign": {"agree": 4, "disagree": 0}, "on_each_pair's_order": {"agree": 6, "disagree": 0}, "mean_difference": -0.07, "mean_absolute_difference_as_percent_of_the_mean_size": 0.6, "mean_absolute_difference_in_changes_between_members_as_percent_of_their_mean_size": 6.9}, "B2GP-PLYP-D3(BJ) against ωB97M-V": {"on_each_member's_sign": {"agree": 4, "disagree": 0}, "on_each_pair's_order": {"agree": 6, "disagree": 0}, "mean_difference": -0.045, "mean_absolute_difference_as_percent_of_the_mean_size": 0.4, "mean_absolute_difference_in_changes_between_members_as_percent_of_their_mean_size": 10.3}, "CCSD(T) against ωB97M-V": {"on_each_member's_sign": {"agree": 3, "disagree": 0}, "on_each_pair's_order": {"agree": 3, "disagree": 0}, "mean_difference": 0.12, "mean_absolute_difference_as_percent_of_the_mean_size": 1.0, "mean_absolute_difference_in_changes_between_members_as_percent_of_their_mean_size": 3.2}}}, {"quantity": "the threshold at 0 K of dissociative attachment, with the electron on what remains, in eV", "methods_and_checks": ["A threshold is the least energy that an electron has to bring for the parts at rest, with no barrier or resonance calculated, and a negative one means that the step gives out energy. Single points in PySCF, in a triple-zeta basis with diffuse functions (quadruple zeta for CCSD(T)), on ωB97X-D3(BJ) structures, with a shared spin–orbit shift and, unless the value is vertical, zero-point energy. A member may never have been made. Each ion has the lowest form that any start reached. Other isomers weren't searched for, and may lie lower. Thresholds of attachment aren't checked against measurements."], "members": [{"member": "e⁻ + Si(OH)4 → Si(OH)3⁻ + OH", "ωB97M-V": 4.46, "PBE0-D3(BJ)": 4.42, "r²SCAN-D4": 4.51, "B2GP-PLYP-D3(BJ)": 4.57, "CCSD(T)": 4.57}, {"member": "e⁻ + Si(OH)3(OEt) → Si(OH)2(OEt)⁻ + OH", "ωB97M-V": 4.42, "PBE0-D3(BJ)": 4.37, "r²SCAN-D4": 4.45, "B2GP-PLYP-D3(BJ)": 4.54, "CCSD(T)": 4.53}, {"member": "e⁻ + Si(OH)2(OEt)2 → Si(OH)(OEt)2⁻ + OH", "ωB97M-V": 4.38, "PBE0-D3(BJ)": 4.33, "r²SCAN-D4": 4.4, "B2GP-PLYP-D3(BJ)": 4.5, "CCSD(T)": 4.47}, {"member": "e⁻ + Si(OH)(OEt)3 → Si(OEt)3⁻ + OH", "ωB97M-V": 4.35, "PBE0-D3(BJ)": 4.3, "r²SCAN-D4": 4.35, "B2GP-PLYP-D3(BJ)": 4.48}], "agreement": {"margin": 0.05, "all methods": {"on_each_member's_sign": {"agree": 4, "disagree": 0}, "on_each_pair's_order": {"agree": 3, "disagree": 0, "too_close_to_tell": 3}}, "PBE0-D3(BJ) against ωB97M-V": {"on_each_member's_sign": {"agree": 4, "disagree": 0}, "on_each_pair's_order": {"agree": 3, "disagree": 0, "too_close_to_tell": 3}, "mean_difference": -0.0475, "mean_absolute_difference_as_percent_of_the_mean_size": 1.1, "mean_absolute_difference_in_changes_between_members_as_percent_of_their_mean_size": 8.1}, "r²SCAN-D4 against ωB97M-V": {"on_each_member's_sign": {"agree": 4, "disagree": 0}, "on_each_pair's_order": {"agree": 3, "disagree": 0, "too_close_to_tell": 3}, "mean_difference": 0.025, "mean_absolute_difference_as_percent_of_the_mean_size": 0.6, "mean_absolute_difference_in_changes_between_members_as_percent_of_their_mean_size": 43.2}, "B2GP-PLYP-D3(BJ) against ωB97M-V": {"on_each_member's_sign": {"agree": 4, "disagree": 0}, "on_each_pair's_order": {"agree": 3, "disagree": 0, "too_close_to_tell": 3}, "mean_difference": 0.12, "mean_absolute_difference_as_percent_of_the_mean_size": 2.7, "mean_absolute_difference_in_changes_between_members_as_percent_of_their_mean_size": 16.2}, "CCSD(T) against ωB97M-V": {"on_each_member's_sign": {"agree": 3, "disagree": 0}, "on_each_pair's_order": {"agree": 1, "disagree": 0, "too_close_to_tell": 2}, "mean_difference": 0.103, "mean_absolute_difference_as_percent_of_the_mean_size": 2.3, "mean_absolute_difference_in_changes_between_members_as_percent_of_their_mean_size": 25.0}}}]}